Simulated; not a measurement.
{"formula": "Rb3Cm(PO4)2", "space_group": "P-3m1", "property": "relaxed structure and formation energy", "method": {"name": "r²SCAN", "program": "dft", "known_error": "On compounds of Pa to Cm in our tests, with or without rVV10, it missed over 50 measured formation enthalpies by 0.07 to 0.08 eV per atom and 147 volumes by 2.2% on average."}, "notes": ["DFT took every step of the relaxation. No distortion of lower symmetry was looked for, except any that an order of spins or orbitals brings, so the crystal may be unstable against one.", "The values with spin–orbit coupling rest on a further run, with no atom moved and the spins started along c. All the others leave it out. With Pa to Cm we haven't tested the coupling's effect on the formation energy against measurement, and it can differ much between functionals and between programs.", "The hull is built from a list of measured and predicted phases of these elements, in the same method. Most of those were relaxed by a learned potential and then loosely by DFT, which in a few left the potential's cell as it was.", "In our tests the cohesive energies of Th to Cm missed by up to 1 eV per atom.", "The density takes Cm's mass number as 247.", "A label such as Rb1 counts that element's sites, in the structure's order.", "Our list of phases has no other structure of this formula, so none was compared.", "Nearly all the compounds of Cm from which the hull is built are copies of like elements' compounds, so a missing competing phase is likelier than usual.", "Curium has no stable isotope, so this crystal is radioactive.", "Its gap is called direct or indirect in the zone of the magnetic cell, which is twice as large as the crystal's primitive cell and folds its bands.", "The gap in r²SCAN is typically 20 to 30% too narrow, by our tests.", "With spin–orbit coupling a gap in r²SCAN is usually too narrow, so it needn't be nearer the real one than the gap without.", "r²SCAN can choose the wrong magnetic order, or give one to a crystal that really has none."], "caution": "Some of these results are doubtful; see the notes after them.", "structure": {"cell": {"a": 5.801, "c": 8.104}, "sites": [["Rb", "1a", 0, 0, 0], ["Rb", "2d", "1/3", "2/3", 0.2555], ["Cm", "1b", 0, 0, 0.5], ["P", "2d", "1/3", "2/3", 0.7357], ["O", "2d", "1/3", "2/3", 0.9222], ["O", "6i", 0.1883, 0.8117, 0.6681]], "relaxed_in": "r²SCAN", "before_relaxation": {"source": "a guess, made by putting other elements into another crystal's structure, with its cell estimated from like compounds, by learned potentials and a fit to DFT's volumes", "space_group": "P-3m1", "cell": {"a": 5.769, "c": 8.155}, "sites": [["Rb", "1a", 0, 0, 0], ["Rb", "2d", "1/3", "2/3", 0.2499], ["Cm", "1b", 0, 0, 0.5], ["P", "2d", "1/3", "2/3", 0.7358], ["O", "2d", "1/3", "2/3", 0.9212], ["O", "6i", 0.1879, 0.8121, 0.6688]]}}, "values": {"formation_energy_eV_per_atom": -2.717, "energy_above_hull_meV_per_atom": 0, "cohesive_energy_eV_per_atom": 5.25, "band_gap_eV": 4.2, "gap_is_direct": false, "least_direct_gap_eV": 4.23, "density_g_per_cm3": 4.87, "volume_Å3_per_atom": 16.87, "magnetic_order": "antiferromagnetic", "kind_of_order_is_decided_in_this_method": false, "net_moment_μB_per_formula_unit": 0.0, "formation_energy_with_spin_orbit_eV_per_atom": -2.711, "band_gap_with_spin_orbit_eV": 3.71, "dimensions_of_bonding": 3, "is_polar": false, "nearest_neighbours_Å": {"P–O": 1.51, "Cm–O": 2.33, "Rb–O": 2.7}, "neighbours": {"Rb1": "12 O (6 at 3.29 and 6 at 3.41 Å)", "Rb2": "7 O (1 at 2.70 and 6 at 2.97 Å) [6 more O at 3.65 Å]", "Cm": "6 O at 2.33 Å [CmO₆ octahedron]", "P": "4 O (1 at 1.51 and 3 at 1.56 Å)", "O1": "1 P at 1.51 Å and 4 Rb (1 at 2.70 and 3 at 3.41 Å)", "O2": "1 P at 1.56 Å, 1 Cm at 2.33 Å and 3 Rb (2 at 2.97 and 1 at 3.29 Å)"}, "shortest_distances_of_other_pairs_Å": {"Rb–Cm": 3.89, "Rb–Rb": 3.94}, "lowest_mixture_of_other_formulas": [{"formula": "Rb3PO4", "space_group": "Pnma", "share_of_atoms": 0.571, "formation_energy_eV_per_atom": -2.357, "structure_is_from": "the Materials Project"}, {"formula": "CmPO4", "space_group": "P2_1/c", "share_of_atoms": 0.429, "formation_energy_eV_per_atom": -3.157, "structure_is_by_analogy": true}], "energy_above_that_mixture_meV_per_atom": -17}, "notes_on_the_results": {"notes": ["The lowest orders that were compared lie within 1 meV per magnetic atom of each other, so in this method the crystal would order only below about 10 K, if at all, unless other pairs of spins couple more strongly.", "Through its 6 O, Cm shares corners with 6 P. Through its 4 O, P shares corners with 3 Cm. That count leaves out Rb.", "The formation energy is relative to bcc Rb, antiferromagnetic distorted double hcp Cm, black P (measured enthalpies usually start from red P or else from white P, which lies higher) and O₂ molecules.", "The relaxed crystal is itself among the listed phases, one built by analogy with a form of Rb₃YP₂O₈.", "The magnetic order is undecided, since the lowest states are too close to rank with confidence.", "The gap depends on the order: in r²SCAN and on the same k-points, another state, with a net moment of 7.0 μB per formula unit, has a gap that is 0.06 eV narrower."]}, "run_times": {"relaxation_and_ground_state": ["r²SCAN single point, 4 runs (spin-polarised): from 32 s (14 atoms, 48 k-points, light settings) to 45 s (14 atoms, 4×4×4 k-mesh, light settings) on 4 vCPUs (Intel Xeon), summing to 2.5 min.", "r²SCAN single point, 4 runs (spin-polarised): from 20 s (28 atoms, 24 k-points, light settings) to 1.9 min (28 atoms, 120 k-points) on 16 vCPUs (Intel Xeon), summing to 3.0 min.", "r²SCAN relaxation (14 atoms, 48 k-points, spin-polarised, 7 steps): 36 s on 16 vCPUs (Intel Xeon).", "r²SCAN single point with band energies, 3 runs (28 atoms, spin-polarised): from 35 s (12 k-points, bands at 13 k-points) to 2.5 min (120 k-points, bands at 50 k-points) on 16 vCPUs (Intel Xeon), summing to 5.3 min.", "r²SCAN+SOC single point with band energies, 2 runs (28 atoms, 12 k-points): 3.8 min (bands at 13 k-points) and 40 min (with a search for the band edges over many further k-points) on 16 vCPUs (Intel Xeon).", "Together these used 14 vCPU-hours."]}}